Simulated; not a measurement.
{"material": "amorphous Ta₈₅La₁₅ oxide", "family": "optical oxide films and glasses", "design": {"base": "Ta", "second": "La", "second_percent": 15, "third": null, "third_percent": 0, "fourth": null, "fourth_percent": 0}, "nominal_atomic_percent": {"La": 4.48, "O": 70.15, "Ta": 25.37}, "method": "One cell of this glass, which learned potentials quenched from the melt and DFT then relaxed. One cell's values scatter about the glass's. Springs kept the hot anions from pairing. So fast a quench leaves more disorder than a real glass has, and the composition may really crystallise or unmix. VASP then calculated the cells in r²SCAN+rVV10 at one k-point, without spin. A cell counts as relaxed if no force is over 0.15 eV/Å. A learned potential proposes how the ions follow a strain or a field, and directions in which it slides are pinned. That can leave one cell's modulus a fifth too high. The moduli are Voigt's averages, an upper bound. Neighbours are counted within 1.32 times the cation's usual distance to its three nearest anions, and their means are over the cations. The mean bond length averages each kind of bond's median. The formation energy is from the elements' crystals and molecules, whose runs had their own cutoff and k-meshes, with no correction. The electrons' responses are plain r²SCAN's. The spectrum is of independent electrons on a finer mesh, with the empty bands raised by HSE06's shift. Tauc's line is fitted where α is 30,000 to 200,000 per cm, and no gap is given where it ends well below the cells' lowest transitions. The index is at 633 nm, from ε∞ in a finite field, with that spectrum's dispersion.", "check_against_measurements": {"summary": "Against measurements on dense films and bulk glasses of oxides and oxynitrides, this method's mean error, and its root-mean-square error in a change, were: density 1% low and 5% (45 cases); Young's modulus 18% low and 21% (29 cases); index 1% high and 3% (34 cases); dielectric constant κ 3% low and 37% (76 cases); Tauc gap 13% low and 23% (31 cases, and 1 with no value). Over amorphous materials of all sorts, they were 1% high and 2% for 50 bond lengths, and 1% high and 13% for 53 coordination numbers. No formation energy or thermal conductivity was compared.", "properties": {"density": {"bar": "met", "least_change_taken_as_resolved": "12%"}, "Young's modulus": {"bar": "missed, with an error in a change of 21% (23% among films), against a bar of 11% and 64% for predicting no change", "least_change_taken_as_resolved": "26%"}, "refractive index": {"bar": "missed, with an error in a change of 4.1% among films, against a bar of 3.5% and 19% for predicting no change", "least_change_taken_as_resolved": "7%"}, "dielectric constant κ": {"bar": "missed, with an error in a change of 37% (45% among films), against a bar of 15% and 90% for predicting no change", "least_change_taken_as_resolved": "57%"}, "Tauc gap": {"bar": "missed, with an error in a change of 23%, against a bar of 9% and 39% for predicting no change", "least_change_taken_as_resolved": "26%"}, "mean bond length": {"bar": "missed, with an error in a change of 2.7% among films, against a bar of 2% and 22% for predicting no change", "least_change_taken_as_resolved": "4%"}, "mean coordination number": {"bar": "missed, with an error in a change of 13% (15% among films), against a bar of 10% and 69% for predicting no change", "least_change_taken_as_resolved": "17%"}}}, "atoms_in_the_cell": {"La": 5, "O": 70, "Ta": 25}, "density_g_per_cm3": 7.744, "youngs_modulus_gpa": 75.962, "mean_coordination": 6.033, "mean_bond_length_angstrom": 2.085, "formation_energy_ev_per_atom": -3.173, "static_dielectric_constant": 21.905, "refractive_index": 2.125, "tauc_gap_ev": 4.769, "bulk_modulus_gpa": 68.219, "shear_modulus_gpa": 28.896, "electronic_dielectric_constant": 4.338, "hse06_gap_between_levels_at_gamma_ev": 4.958, "failures": [], "structure_from_the_learned_potential": {"cubic_cell_side_angstrom": 11.179, "positions_angstrom": {"La": [[9.523, 4.188, 3.748], [9.044, 0.639, 1.905], [10.663, 8.228, 3.956], [6.443, 9.513, 10.326], [10.25, 9.106, 8.114]], "O": [[8.311, 1.538, 10.982], [7.85, 2.512, 3.114], [7.371, 5.354, 4.541], [0.577, 2.654, 10.316], [6.24, 4.423, 7.061], [7.934, 6.464, 8.041], [7.808, 5.901, 10.894], [9.453, 2.032, 5.75], [4.289, 10.431, 9.06], [3.967, 9.446, 4.389], [10.948, 9.964, 10.229], [0.393, 7.847, 6.265], [1.82, 0.489, 4.982], [10.876, 10.916, 6.719], [4.451, 7.424, 2.719], [4.288, 4.974, 0.89], [10.565, 5.454, 10.814], [10.188, 3.055, 1.742], [4.316, 0.993, 6.666], [0.37, 7.854, 0.432], [2.36, 0.066, 10.697], [6.284, 2.404, 5.509], [5.528, 7.51, 0.25], [10.302, 11.165, 4.001], [2.104, 2.203, 2.139], [5.762, 0.696, 10.589], [4.427, 5.931, 4.62], [10.583, 6.523, 8.224], [0.359, 2.891, 4.217], [0.209, 0.751, 1.029], [3.86, 4.444, 7.448], [1.512, 5.348, 5.774], [4.702, 0.529, 4.02], [1.709, 4.326, 0.796], [9.672, 6.379, 4.886], [8.809, 4.087, 9.005], [6.445, 5.717, 2.134], [1.273, 4.77, 8.404], [1.521, 8.16, 8.581], [6.69, 8.301, 3.693], [7.641, 9.736, 8.288], [5.037, 9.708, 1.647], [2.504, 6.756, 1.483], [1.734, 7.58, 4.037], [3.795, 2.308, 0.087], [6.402, 3.686, 10.932], [11.147, 5.817, 2.56], [10.667, 9.744, 1.789], [2.362, 9.451, 1.512], [3.293, 6.904, 7.458], [9.069, 4.485, 6.421], [8.188, 9.879, 0.636], [6.163, 10.037, 5.671], [6.925, 0.102, 3.161], [10.48, 2.196, 8.21], [2.557, 4.517, 3.308], [7.553, 1.852, 8.195], [3.618, 3.028, 5.358], [5.338, 5.75, 9.437], [2.599, 1.87, 8.676], [8.529, 8.259, 6.179], [2.984, 9.766, 6.883], [9.142, 7.9, 10.047], [6.281, 6.972, 6.119], [1.156, 2.608, 6.559], [5.34, 8.17, 8.121], [5.085, 2.298, 8.741], [5.012, 2.918, 2.688], [9.141, 7.528, 2.055], [3.416, 8.431, 10.357]], "Ta": [[9.579, 8.56, 0.65], [6.814, 8.847, 6.864], [2.937, 6.408, 3.44], [0.658, 6.033, 0.904], [4.911, 2.897, 6.892], [5.996, 5.603, 0.173], [6.206, 1.891, 3.739], [9.133, 5.879, 9.526], [1.067, 2.95, 8.502], [1.873, 3.657, 5.076], [3.753, 8.278, 1.023], [5.569, 9.883, 3.479], [0.955, 10.277, 0.434], [3.842, 0.97, 9.813], [5.101, 5.895, 7.635], [6.055, 6.505, 3.765], [6.898, 2.14, 10.035], [1.151, 6.596, 7.374], [8.249, 6.198, 6.118], [0.619, 2.63, 1.002], [8.945, 2.843, 7.44], [3.528, 3.388, 1.575], [3.372, 8.714, 8.395], [3.467, 11.016, 5.485], [11.051, 0.935, 5.355]]}}, "structure_relaxed_by_dft": {"cubic_cell_side_angstrom": 11.077, "positions_angstrom": {"La": [[9.424, 4.201, 3.631], [8.978, 0.614, 1.873], [10.491, 8.312, 3.961], [6.348, 9.473, 10.275], [10.151, 9.049, 8.043]], "O": [[8.317, 1.501, 10.854], [7.806, 2.501, 3.052], [7.316, 5.275, 4.532], [0.653, 2.553, 10.186], [6.23, 4.376, 7.001], [7.726, 6.432, 7.984], [7.746, 5.859, 10.836], [9.325, 2.034, 5.624], [4.313, 10.304, 9.006], [3.981, 9.337, 4.492], [10.751, 9.875, 10.161], [0.371, 7.838, 6.191], [1.791, 0.512, 4.913], [10.801, 10.912, 6.732], [4.336, 7.324, 2.82], [4.163, 4.962, 0.774], [10.459, 5.378, 10.649], [10.08, 3.027, 1.657], [4.391, 0.921, 6.682], [0.436, 7.798, 0.363], [2.329, 0.024, 10.486], [6.285, 2.393, 5.469], [5.454, 7.458, 0.309], [10.16, 10.978, 4.01], [2.107, 2.171, 2.143], [5.771, 0.764, 10.44], [4.325, 5.893, 4.736], [10.388, 6.374, 8.021], [0.349, 2.839, 4.096], [0.245, 0.699, 1.039], [3.836, 4.425, 7.318], [1.631, 5.403, 5.507], [4.657, 0.532, 3.99], [1.691, 4.277, 0.738], [9.616, 6.331, 4.808], [8.373, 3.927, 9.018], [6.311, 5.612, 2.172], [1.297, 4.752, 8.265], [1.442, 8.03, 8.532], [6.659, 8.196, 3.637], [7.607, 9.656, 8.264], [4.972, 9.608, 1.677], [2.442, 6.676, 1.581], [1.67, 7.743, 3.984], [3.72, 2.248, 0.077], [6.348, 3.638, 10.979], [0.063, 5.711, 2.569], [10.573, 9.616, 1.787], [2.354, 9.397, 1.56], [3.247, 6.867, 7.39], [9.039, 4.479, 6.445], [8.104, 9.746, 0.664], [6.232, 10.0, 5.601], [6.89, 0.098, 3.123], [10.326, 2.289, 8.15], [2.599, 4.444, 3.23], [7.472, 1.665, 8.046], [3.574, 2.877, 5.293], [5.295, 5.688, 9.366], [2.649, 1.889, 8.48], [8.513, 8.211, 6.143], [2.854, 9.748, 6.9], [9.085, 7.76, 9.911], [6.246, 6.945, 6.014], [1.075, 2.623, 6.438], [5.276, 8.101, 8.026], [5.098, 2.392, 8.708], [4.991, 2.928, 2.658], [9.119, 7.353, 1.986], [3.305, 8.318, 10.304]], "Ta": [[9.514, 8.451, 0.61], [6.791, 8.794, 6.827], [2.773, 6.376, 3.606], [0.665, 5.961, 0.877], [4.887, 2.867, 6.837], [5.928, 5.538, 0.22], [6.172, 1.878, 3.699], [8.983, 5.773, 9.408], [1.076, 2.929, 8.379], [1.883, 3.598, 4.934], [3.698, 8.155, 1.083], [5.543, 9.793, 3.493], [0.99, 10.141, 0.389], [3.882, 1.004, 9.685], [5.098, 5.865, 7.559], [5.942, 6.438, 3.808], [6.979, 2.241, 9.897], [1.129, 6.556, 7.271], [8.214, 6.154, 6.059], [0.634, 2.569, 0.978], [8.777, 2.783, 7.314], [3.507, 3.38, 1.561], [3.322, 8.643, 8.36], [3.434, 10.94, 5.477], [10.943, 0.948, 5.296]]}}, "run_times": ["melt and quench on the learned potential PET-MAD-S 1.6 (with VASP's single points, to correct its pressure), 4 runs (100 to 101 atoms): 5,688 to 10,091 s each on 4 vCPUs (AMD EPYC, Intel Xeon).", "r²SCAN+rVV10 relaxation in VASP, 6 runs (100 to 101 atoms): 851 to 6,715 s each on 16 vCPUs (AMD EPYC, Intel Xeon).", "r²SCAN response to a field in VASP, 4 runs (100 to 101 atoms): 1,628 to 6,869 s each on 16 vCPUs (AMD EPYC, Intel Xeon).", "r²SCAN+rVV10 force constants in VASP, 4 runs (100 to 101 atoms): 1,047 to 2,248 s each on 16 vCPUs (AMD EPYC).", "r²SCAN+rVV10 elastic constants in VASP, 6 runs (100 to 101 atoms): 1,210 to 2,556 s each on 16 vCPUs (AMD EPYC, Intel Xeon).", "HSE06 levels in VASP, 4 runs (100 to 101 atoms): 325 to 494 s each on 16 vCPUs (AMD EPYC, Intel Xeon).", "r²SCAN optical spectrum in VASP, 4 runs (100 to 101 atoms): 743 to 1,425 s each on 16 vCPUs (AMD EPYC, Intel Xeon).", "melt and quench on the learned potential PET-MAD-S 1.6, 2 runs (101 atoms): 6,005 to 7,273 s each on 4 vCPUs (Intel Xeon).", "r²SCAN response to a field in VASP (again, by damped steps, as the Born charges had missed their sum rule) (101 atoms): 7,152 s on 16 vCPUs (AMD EPYC)."]}